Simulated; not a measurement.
{"formula": "PdPt6Sn", "space_group": "P4/mmm", "property": "plasma frequency and Fermi velocity", "method": {"name": "r²SCAN", "program": "The DFT code and BoltzTraP2 26.3.1", "known_error": "In our tests on 28 metals, its plasma frequencies missed the measured ones by 13% in the median and were mostly too high, most of all in the magnets Fe and FeSn, at 1.7 and 2.6 times the measured."}, "notes": ["BoltzTraP2 interpolated the bands from 2556 irreducible k-points. The sums over the Fermi surface are at 300 K, without spin–orbit coupling. The plasma frequency is Drude's, unscreened. All electrons are taken to have one mean free path λ, which isn't calculated. Correlations that make electrons heavier are left out."], "values": {"plasma_frequency_eV": 5.12, "rms_fermi_velocity_1e5_m_per_s": 3.88, "resistivity_times_mean_free_path_1e-16_ohm_m2": 8.04, "lowest_plasma_frequency_eV": 5.1, "highest_plasma_frequency_eV": 5.13, "resistivity_times_mean_free_path_along_best_axis_1e-16_ohm_m2": 8.04, "resistivity_times_mean_free_path_along_worst_axis_1e-16_ohm_m2": 8.06}, "structure": {"cell": {"a": 3.998, "c": 7.865}, "sites": [["Pd", "1a", 0, 0, 0], ["Pt", "1c", 0.5, 0.5, 0], ["Pt", "1d", 0.5, 0.5, 0.5], ["Pt", "4i", 0, 0.5, 0.2482], ["Sn", "1b", 0, 0, 0.5]], "relaxed_in": "r²SCAN", "starting_structure": "a calculated one from the Alexandria database"}, "ground_state": {"method": "r²SCAN", "program": "dft", "energy_above_hull_meV_per_atom": 35, "magnetic_order": "none"}, "notes_on_the_results": {"notes": ["The plasma frequency is 5.13 eV in the ab plane and 5.10 along c, with a root mean square of 5.12. On their own k-mesh, these sums have 1.05 states per eV and atom at the Fermi level.", "The resistivity times λ is 8.04 × 10⁻¹⁶ Ω m² in the ab plane and 8.06 along c, with a harmonic mean of 8.04."]}, "run_times": {"this_property": ["r²SCAN single point with band energies, 2 runs (8 atoms, 384 k-points): 20 s (bands at 72 k-points) and 22 s (bands at 165 k-points) on 4 vCPUs.", "r²SCAN single point with band energies, 9 runs (8 atoms, 384 k-points): from 12 s (bands at 400 k-points) to 25 s (bands at 1,014 k-points) on 16 vCPUs (AMD EPYC), summing to 2.3 min.", "BoltzTraP2, band interpolation and Boltzmann transport, 5 runs (8 atoms, 9 bands): from 7 s (72 irreducible k-points) to 64 s (2,556 irreducible k-points) on 4 vCPUs (AMD EPYC), summing to 1.7 min.", "Together these used 47 vCPU-minutes."]}}